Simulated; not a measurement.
{"formula": "Sr2Rh4PdSb3", "space_group": "P-4m2", "property": "electric field gradients and quadrupole couplings", "method": {"name": "r²SCAN", "program": "our DFT code", "known_error": "In our tests on 74 crystals, 83 quadrupole couplings of various elements lay typically 10% from the measured ones, and within 25% four times in five, though small ones can be far off."}, "notes": ["The gradients are for atoms at rest. Vzz is the tensor's principal value of largest size. A coupling is the size of eQVzz/h, for the isotope's tabulated quadrupole moment Q (Stone, IAEA, INDC(NDS)-0833, 2021). A site's number counts its element's sites in the structure's order.", "Spin–orbit coupling is left out, which can move the gradients at and beside Sb. In our tests it moved some heavy elements' by next to nothing, and Bi's in Bi₂Se₃ by over half.", "The gradient at Pd is what is left of large parts that cancel. In our repeats of gradients over 0.3 × 10²¹ V/m² that passed our other checks, our DFT code's and VASP's sizes differed by over a quarter at 3 of 36 sites of Pd and 12 of 55 of Pt."], "caution": "Some of these results are doubtful; see the notes after them.", "structure": {"cell": {"a": 4.415, "c": 10.883}, "sites": [["Sr", "2g", 0, 0.5, 0.2588], ["Rh", "1a", 0, 0, 0], ["Rh", "1b", 0.5, 0.5, 0], ["Rh", "2g", 0, 0.5, 0.6321], ["Pd", "1c", 0.5, 0.5, 0.5], ["Sb", "1d", 0, 0, 0.5], ["Sb", "2g", 0, 0.5, 0.8681]], "relaxed_in": "r²SCAN", "starting_structure": "a calculated one from the Alexandria database"}, "values": {"sites": {"Sr": {"Vzz_1e21_V_per_m2": 1.41, "asymmetry": 0.91, "isotope": "87Sr", "quadrupole_coupling_size_MHz": 10.4, "highest_NQR_line_MHz": 1.62}, "Rh1": {"Vzz_1e21_V_per_m2": -1.2, "asymmetry": 0.0}, "Rh2": {"Vzz_1e21_V_per_m2": -0.24, "asymmetry": 0.0}, "Rh3": {"Vzz_1e21_V_per_m2": -1.11, "asymmetry": 0.59}, "Pd": {"Vzz_1e21_V_per_m2": 0.26, "asymmetry": 0.0, "isotope": "105Pd", "quadrupole_coupling_size_MHz": 4.07, "highest_NQR_line_MHz": 1.22}, "Sb1": {"Vzz_1e21_V_per_m2": -8.63, "asymmetry": 0.0, "Vzz_axis": "along c", "isotope": "121Sb", "quadrupole_coupling_size_MHz": 113, "highest_NQR_line_MHz": 34.0}, "Sb2": {"Vzz_1e21_V_per_m2": -9.04, "asymmetry": 0.35, "Vzz_axis": "along c (towards a neighbouring Rh)", "isotope": "121Sb", "quadrupole_coupling_size_MHz": 119, "highest_NQR_line_MHz": 34.8}}}, "ground_state": {"method": "r²SCAN", "program": "our DFT code", "energy_above_hull_meV_per_atom": 16, "magnetic_order": "none"}, "notes_on_the_results": {"notes": ["By Löwdin's projections, Sb1's p orbital along the axis of Vzz holds 1.16 electrons, and the two across it 1.10 each on average; Sb2's p orbital along the axis of Vzz holds 1.14 electrons, and the two across it 1.12 each on average. These counts move charge from anions to cations, so they compare only between sites with like neighbours, and to about 0.03 electron. In our tests an imbalance of under 0.2 electron followed the gradient poorly.", "At Sr, Rh1, Rh2, Rh3 and Pd, a coarser mesh of k-points may change the gradient by up to a quarter, or by 0.04 × 10²¹ V/m² where it is small.", "Where the asymmetry is near 1, Vzz's sign and axis say little."]}, "run_times": {"this_property": ["Our DFT code, r²SCAN single point with electric field gradients (10 atoms, 1,960 k-points): 39 s on 16 vCPUs (AMD EPYC).", "Our DFT code, r²SCAN single point with electric field gradients (10 atoms, 864 k-points): 61 s on 4 vCPUs (AMD EPYC).", "Our DFT code, r²SCAN single point (10 atoms, 384 k-points): 42 s on 4 vCPUs (AMD EPYC).", "Together these used 17 vCPU-minutes."]}}